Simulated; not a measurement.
{"formula": "HoTe3", "space_group": "Cmcm", "property": "Seebeck coefficient against doping and temperature", "of": {"carriers": "holes"}, "method": {"name": "Boltzmann equation at a constant relaxation time, on r²SCAN's bands with spin–orbit coupling and without rVV10", "program": "VASP 6.6.1 and BoltzTraP2 26.3.1", "known_error": "In our tests on six undoped semimetals at 300 K, it had the wrong sign in four, and missed the measured coefficients by 9 to 177 μV/K. In later tests with our DFT code on ScAs and WSi₂, whose bands overlap by over 1 eV, it had the right signs, and missed their small coefficients by up to 7 μV/K. Our only test on a doped crystal whose bands overlap by over 0.1 eV in r²SCAN was Cu₃SbSe₄, which is really a semiconductor, and there it missed measured coefficients by up to 340 μV/K."}, "notes": ["The bands are VASP's, with its own PAW files, since our DFT code can't give spin–orbit coupling with the PAW files that we made to hold 4f in the core. So their gap without the coupling can differ from the ground state's.", "Each mass is that of one parabolic band with as many holes and the same conductivity or Seebeck coefficient. Those are of the holes alone, and count the undoped crystal's own among them. The Seebeck mass is null where no such band was found.", "While one sign of carrier conducts, the coefficient depends on how the relaxation time changes with energy, and not on its length. The second set of values has scattering in proportion to the density of states, which in doped crystals missed measurements by more, nearly always falling short, and sometimes had the wrong sign. Among undoped semimetals it had the measured sign in CoSi, NbP, NbAs, TaAs and ScAs, but on r²SCAN's bands not in Fe₂VAl.", "Doping only moves the Fermi level in the static crystal's bands, which is crude at 10²¹ per cm³. Phonon drag and polarons are left out, and whether the crystal can be so doped or so heated isn't calculated.", "The remaining notes are on the crystal's structure and ground state.", "Ho is calculated as trivalent, with its 4f electrons held in the core, so their moment and levels are left out. Its PAW file is pslibrary's, regenerated with an added f projector that was set by agreement with VASP.", "The ground state's values with spin–orbit coupling are our DFT code's without it, plus the changes that VASP finds in r²SCAN, since our DFT code can't add it with our PAW files that hold 4f electrons in the core."], "caution": "Some of these results are doubtful; see the notes after them.", "values": {"net_doping_per_cm3": [1e+18, 1e+19, 1e+20, 1e+21], "seebeck_coefficient_microvolt_per_K": {"300 K": [-4, -4, -4, -4], "600 K": [-6, -6, -6, -8], "900 K": [-9, -9, -9, -11]}, "seebeck_coefficient_with_scattering_by_density_of_states_microvolt_per_K": {"300 K": [-15, -15, -18, -27], "600 K": [-27, -27, -29, -44], "900 K": [-35, -35, -37, -52]}, "seebeck_coefficient_by_axis_microvolt_per_K": {"a": {"300 K": [-4, -4, -4, -4], "600 K": [-6, -6, -6, -8], "900 K": [-9, -9, -9, -12]}, "b": {"300 K": [3, 3, 4, 13], "600 K": [13, 13, 15, 38], "900 K": [33, 33, 36, 63]}, "c": {"300 K": [-4, -4, -4, -4], "600 K": [-6, -6, -6, -8], "900 K": [-9, -9, -9, -12]}}, "conductivity_over_relaxation_time_1e18_per_ohm_m_s": {"300 K": [710, 710, 710, 670], "600 K": [710, 710, 710, 670], "900 K": [710, 710, 710, 670]}, "conductivity_over_relaxation_time_by_axis_1e18_per_ohm_m_s": {"a": {"300 K": [1000, 1000, 1000, 970], "600 K": [1000, 1000, 1000, 970], "900 K": [1000, 1000, 1000, 970]}, "b": {"300 K": [4.3, 4.3, 4.3, 4.8], "600 K": [4.4, 4.4, 4.4, 5.1], "900 K": [4.6, 4.6, 4.6, 5.6]}, "c": {"300 K": [1100, 1100, 1100, 1000], "600 K": [1100, 1100, 1100, 1000], "900 K": [1100, 1100, 1100, 1000]}}, "undoped_seebeck_coefficient_microvolt_per_K": {"300 K": -4, "600 K": -6, "900 K": -9}, "undoped_seebeck_coefficient_with_scattering_by_density_of_states_microvolt_per_K": {"300 K": -15, "600 K": -27, "900 K": -35}, "undoped_seebeck_coefficient_by_axis_microvolt_per_K": {"a": {"300 K": -4, "600 K": -6, "900 K": -9}, "b": {"300 K": 3, "600 K": 13, "900 K": 33}, "c": {"300 K": -4, "600 K": -6, "900 K": -9}}, "undoped_conductivity_over_relaxation_time_1e18_per_ohm_m_s": {"300 K": 710, "600 K": 710, "900 K": 710}, "undoped_conductivity_over_relaxation_time_by_axis_1e18_per_ohm_m_s": {"a": {"300 K": 1000, "600 K": 1000, "900 K": 1000}, "b": {"300 K": 4.3, "600 K": 4.4, "900 K": 4.6}, "c": {"300 K": 1100, "600 K": 1100, "900 K": 1100}}, "undoped_carriers_of_each_sign_per_cm3": {"300 K": 4.5e+21, "600 K": 4.5e+21, "900 K": 4.5e+21}, "fermi_level_below_the_valence_band_top_eV": {"300 K": [2.93, 2.93, 2.95, 3.05], "600 K": [2.93, 2.93, 2.94, 3.05], "900 K": [2.92, 2.92, 2.93, 3.03]}, "conductivity_mass_in_electron_masses": {"300 K": [0.42, 0.42, 0.42, 0.45], "600 K": [0.42, 0.42, 0.42, 0.45], "900 K": [0.43, 0.43, 0.43, 0.46]}, "seebeck_mass_in_electron_masses": {"300 K": [null, null, null, null], "600 K": [null, null, null, null], "900 K": [null, null, null, null]}, "overlap_of_these_bands_eV": 4.13}, "structure": {"cell": {"a": 4.255, "b": 25.567, "c": 4.351}, "sites": [["Ho", "4c", 0, 0.1703, 0.25], ["Te", "4c", 0, 0.2941, 0.25], ["Te", "4c", 0, 0.5731, 0.25], ["Te", "4c", 0, 0.9267, 0.25]], "relaxed_in": "r²SCAN+rVV10", "starting_structure": "a measured one from the Crystallography Open Database"}, "ground_state": {"method": "r²SCAN+rVV10", "program": "our DFT code", "energy_above_hull_meV_per_atom": 0, "magnetic_order_without_4f_moments": "none"}, "notes_on_the_results": {"notes": ["The undoped crystal's own electrons and holes change the coefficient by 10 μV/K or more up to 10²¹ per cm³ at 300 K, up to 10²¹ at 600 K and up to 10²¹ at 900 K, and the second set's often at heavier doping and lower temperature too. Those values, of which some even have their sign reversed, hang on the overlap, and on giving electrons and holes the same relaxation time. r²SCAN can close a real gap.", "The bands have an overlap of 4.13 eV, against an overlap of 4.30 eV without spin–orbit coupling. A narrow gap or an overlap can change much with the method, and these results with it. The 4f electrons of Ho are held in the core. That leaves out their moments, which would scatter the carriers, and their levels, which may lie in the gap and trap them.", "Within 0.3 eV of their top, the valence bands have maxima at a point near k = (0.37, 0.3, 0.5) (2 valleys) and at a point near k = (0.5, 0.5, 0.38) (4 valleys, 0.05 eV lower). Here k is in the reciprocal axes of the conventional cell. Valleys with a barrier of under 15 meV between them count as one.", "BoltzTraP2 interpolated the bands from 815 k-points that symmetry leaves distinct, and misses further points in and around the overlap by about 9 meV.", "If the real crystal has a gap, even HSE06 may leave it too narrow or closed, since the structure was relaxed without one, which can move the bonds that set it.", "The undoped values hang on the overlap, and the coefficient above all on the assumption that electrons and holes have the same relaxation time.", "The values without an axis are for grains of all orientations side by side. It can conduct under 5% as well along b as it does at best, so the coefficient there is of little use, and a few carriers of the other sign can set it.", "No doping that was calculated gives the coefficient the carriers' own sign, so they have no power factor."]}, "run_times": {"this_property": ["VASP, r²SCAN single point, 2 runs (8 atoms): 38 s (36 k-points, light settings) and 2.8 min (200 k-points) on 4 vCPUs (Intel Xeon).", "VASP, r²SCAN single point with band energies (8 atoms, 200 k-points, bands at 123 k-points): 2.8 min on 16 vCPUs (Intel Xeon).", "VASP, r²SCAN+SOC single point with band energies, 4 runs (8 atoms, 240 k-points): from 22 min (bands at 50 k-points) to 57 min (bands at 258 k-points) on 16 vCPUs, summing to 3.0 h.", "BoltzTraP2, band interpolation and Boltzmann transport (8 atoms, 34 bands, 815 irreducible k-points): 52 s on 4 vCPUs (AMD EPYC).", "BoltzTraP2, band interpolation and search for valleys (8 atoms, 34 bands, 815 irreducible k-points): 38 s on 4 vCPUs (AMD EPYC).", "Together these used 49 vCPU-hours."]}}